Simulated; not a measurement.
{"formula": "Cr3Ti4(PO4)6", "space_group": "P-1", "property": "infrared spectrum", "method": {"name": "r²SCAN+U (U = 1 eV on Cr and 1.4 eV on Ti), from the harmonic vibrations at Γ and the Born charges, with those charges from Berry phases, and with the electronic permittivity in HSE06", "program": "dft", "known_error": "In our tests of r²SCAN on 200 measured infrared and Raman lines of 41 crystals, half of the frequencies were within 1.6% and nine in ten within 7%, soft ones worst, but no intensity was compared with a measurement; none of those tests was on a magnet."}, "notes": ["In our tests HSE06's electronic permittivity was 5% below the measured one in MnO, and 7 to 25% below PBEsol+U's in four oxides.", "By symmetry, the optical modes are 54Ag, seen in Raman spectra alone; and 54Au, seen in infrared spectra alone.", "Only a few kinds of bond are examined in naming a mode's motion, so it may also stretch others.", "The lines are at their harmonic, transverse frequencies. Stability away from Γ wasn't calculated. Intensities are areas, averaged over directions and for a mole of the formula as it's written. A relative one has the largest as 100, and is null where symmetry forbids the line. Only the main shares of the kinetic energy are given.", "The remaining notes are on the crystal's structure and ground state.", "In our tests on oxides, the gap in r²SCAN with a U missed measured ones by 0.5 eV on average, and was about as often too wide as too narrow.", "r²SCAN+U can choose the wrong magnetic order, or give one to a crystal that really has none."], "caution": "Some of these results are doubtful; see the notes after them.", "structure": {"cell": {"a": 6.38, "b": 8.105, "c": 9.475, "alpha": 105.95, "beta": 106.82, "gamma": 101.64}, "sites": [["Cr", "1a", 0, 0, 0], ["Cr", "2i", 0.2589, 0.8023, 0.2663], ["Ti", "2i", 0.0365, 0.7079, 0.5176], ["Ti", "2i", 0.3887, 0.4584, 0.1202], ["P", "2i", 0.1012, 0.5997, 0.84], ["P", "2i", 0.2259, 0.1412, 0.7698], ["P", "2i", 0.4107, 0.2412, 0.3784], ["O", "2i", 0.0241, 0.1924, 0.6714], ["O", "2i", 0.0823, 0.5583, 0.666], ["O", "2i", 0.1247, 0.7914, 0.9266], ["O", "2i", 0.1167, 0.5286, 0.1618], ["O", "2i", 0.1988, 0.9452, 0.698], ["O", "2i", 0.2221, 0.189, 0.9398], ["O", "2i", 0.2601, 0.2958, 0.471], ["O", "2i", 0.308, 0.5415, 0.9228], ["O", "2i", 0.3011, 0.048, 0.2625], ["O", "2i", 0.3498, 0.7284, 0.5025], ["O", "2i", 0.4341, 0.3611, 0.2793], ["O", "2i", 0.4567, 0.2581, 0.7746]], "relaxed_in": "r²SCAN+U (U = 1 eV on Cr and 1.4 eV on Ti)", "starting_structure": "a calculated one from the Materials Project"}, "values": {"infrared_active_lines": 54, "strongest_line_cm-1": 920, "its_intensity_km_per_mol": 4871, "total_intensity_km_per_mol": 35579, "highest_polar_longitudinal_frequency_cm-1": 1262, "lines": [{"frequency_cm-1": 87, "symmetry": "Ag", "relative_intensity": null, "raman_active": true, "kinetic_energy": "Cr 57%, O 27%"}, {"frequency_cm-1": 102, "symmetry": "Ag", "relative_intensity": null, "raman_active": true, "kinetic_energy": "O 51%, Cr 30%"}, {"frequency_cm-1": 103, "symmetry": "Au", "relative_intensity": 4, "raman_active": false, "kinetic_energy": "Cr 69%, O 20%"}, {"frequency_cm-1": 112, "symmetry": "Ag", "relative_intensity": null, "raman_active": true, "kinetic_energy": "O 43%, Ti 24%, P 19%"}, {"frequency_cm-1": 113, "symmetry": "Au", "relative_intensity": 0, "raman_active": false, "kinetic_energy": "O 39%, Cr 35%, Ti 16%"}, {"frequency_cm-1": 117, "symmetry": "Ag", "relative_intensity": null, "raman_active": true, "kinetic_energy": "O 58%, Cr 16%"}, {"frequency_cm-1": 133, "symmetry": "Au", "relative_intensity": 0, "raman_active": false, "kinetic_energy": "O 64%, Cr 23%", "motion": "turns PO₄ groups"}, {"frequency_cm-1": 134, "symmetry": "Ag", "relative_intensity": null, "raman_active": true, "kinetic_energy": "O 51%, Cr 21%, P 19%"}, {"frequency_cm-1": 140, "symmetry": "Au", "relative_intensity": 0, "raman_active": false, "kinetic_energy": "Cr 56%, O 18%, Ti 17%"}, {"frequency_cm-1": 148, "symmetry": "Au", "relative_intensity": 2, "raman_active": false, "kinetic_energy": "O 58%, P 19%", "motion": "shifts PO₄ groups"}, {"frequency_cm-1": 151, "symmetry": "Ag", "relative_intensity": null, "raman_active": true, "kinetic_energy": "O 75%", "motion": "turns PO₄ groups"}, {"frequency_cm-1": 153, "symmetry": "Ag", "relative_intensity": null, "raman_active": true, "kinetic_energy": "O 47%, Cr 24%"}, {"frequency_cm-1": 160, "symmetry": "Au", "relative_intensity": 0, "raman_active": false, "kinetic_energy": "O 73%", "motion": "turns PO₄ groups"}, {"frequency_cm-1": 166, "symmetry": "Au", "relative_intensity": 0, "raman_active": false, "kinetic_energy": "O 51%, Cr 28%, P 18%"}, {"frequency_cm-1": 167, "symmetry": "Ag", "relative_intensity": null, "raman_active": true, "kinetic_energy": "O 68%, P 16%"}, {"frequency_cm-1": 174, "symmetry": "Au", "relative_intensity": 0, "raman_active": false, "kinetic_energy": "O 46%, Cr 42%"}, {"frequency_cm-1": 183, "symmetry": "Ag", "relative_intensity": null, "raman_active": true, "kinetic_energy": "O 78%", "motion": "turns PO₄ groups"}, {"frequency_cm-1": 187, "symmetry": "Au", "relative_intensity": 0, "raman_active": false, "kinetic_energy": "O 58%, Cr 16%, Ti 16%"}, {"frequency_cm-1": 191, "symmetry": "Au", "relative_intensity": 0, "raman_active": false, "kinetic_energy": "O 49%, Ti 31%"}, {"frequency_cm-1": 191, "symmetry": "Ag", "relative_intensity": null, "raman_active": true, "kinetic_energy": "O 74%, P 16%"}, {"frequency_cm-1": 201, "symmetry": "Ag", "relative_intensity": null, "raman_active": true, "kinetic_energy": "O 60%, Ti 21%, P 17%"}, {"frequency_cm-1": 204, "symmetry": "Au", "relative_intensity": 2, "raman_active": false, "kinetic_energy": "O 63%, Cr 20%"}, {"frequency_cm-1": 206, "symmetry": "Ag", "relative_intensity": null, "raman_active": true, "kinetic_energy": "O 59%, Ti 23%"}, {"frequency_cm-1": 209, "symmetry": "Ag", "relative_intensity": null, "raman_active": true, "kinetic_energy": "O 46%, Ti 39%"}, {"frequency_cm-1": 215, "symmetry": "Au", "relative_intensity": 0, "raman_active": false, "kinetic_energy": "O 53%, P 20%, Cr 17%"}, {"frequency_cm-1": 222, "symmetry": "Au", "relative_intensity": 1, "raman_active": false, "kinetic_energy": "O 71%"}, {"frequency_cm-1": 232, "symmetry": "Ag", "relative_intensity": null, "raman_active": true, "kinetic_energy": "O 57%, Ti 25%, P 18%"}, {"frequency_cm-1": 241, "symmetry": "Au", "relative_intensity": 0, "raman_active": false, "kinetic_energy": "O 70%"}, {"frequency_cm-1": 244, "symmetry": "Ag", "relative_intensity": null, "raman_active": true, "kinetic_energy": "O 70%, Ti 19%", "motion": "turns PO₄ groups"}, {"frequency_cm-1": 245, "symmetry": "Ag", "relative_intensity": null, "raman_active": true, "kinetic_energy": "O 65%, Ti 19%"}, {"frequency_cm-1": 246, "symmetry": "Au", "relative_intensity": 5, "raman_active": false, "kinetic_energy": "O 74%, Ti 17%"}, {"frequency_cm-1": 253, "symmetry": "Ag", "relative_intensity": null, "raman_active": true, "kinetic_energy": "O 60%, Ti 26%"}, {"frequency_cm-1": 255, "symmetry": "Au", "relative_intensity": 1, "raman_active": false, "kinetic_energy": "O 57%, Ti 25%, Cr 16%"}, {"frequency_cm-1": 261, "symmetry": "Au", "relative_intensity": 5, "raman_active": false, "kinetic_energy": "O 80%", "motion": "turns PO₄ groups"}, {"frequency_cm-1": 264, "symmetry": "Ag", "relative_intensity": null, "raman_active": true, "kinetic_energy": "O 71%, Ti 19%", "motion": "turns PO₄ groups"}, {"frequency_cm-1": 269, "symmetry": "Ag", "relative_intensity": null, "raman_active": true, "kinetic_energy": "O 69%, Ti 23%"}, {"frequency_cm-1": 275, "symmetry": "Au", "relative_intensity": 10, "raman_active": false, "kinetic_energy": "O 58%, Ti 22%"}, {"frequency_cm-1": 291, "symmetry": "Au", "relative_intensity": 1, "raman_active": false, "kinetic_energy": "Ti 46%, O 42%"}, {"frequency_cm-1": 304, "symmetry": "Ag", "relative_intensity": null, "raman_active": true, "kinetic_energy": "O 75%"}, {"frequency_cm-1": 312, "symmetry": "Au", "relative_intensity": 0, "raman_active": false, "kinetic_energy": "O 69%"}, {"frequency_cm-1": 317, "symmetry": "Au", "relative_intensity": 18, "raman_active": false, "kinetic_energy": "O 52%, Cr 25%, Ti 18%"}, {"frequency_cm-1": 320, "symmetry": "Ag", "relative_intensity": null, "raman_active": true, "kinetic_energy": "O 51%, Cr 23%, Ti 19%"}, {"frequency_cm-1": 324, "symmetry": "Au", "relative_intensity": 0, "raman_active": false, "kinetic_energy": "O 56%, Cr 31%"}, {"frequency_cm-1": 329, "symmetry": "Ag", "relative_intensity": null, "raman_active": true, "kinetic_energy": "O 49%, Cr 23%, Ti 19%"}, {"frequency_cm-1": 339, "symmetry": "Ag", "relative_intensity": null, "raman_active": true, "kinetic_energy": "O 54%, Ti 33%", "motion": "stretches Ti–O"}, {"frequency_cm-1": 344, "symmetry": "Au", "relative_intensity": 40, "raman_active": false, "kinetic_energy": "O 46%, Ti 44%"}, {"frequency_cm-1": 354, "symmetry": "Au", "relative_intensity": 24, "raman_active": false, "kinetic_energy": "O 48%, Ti 37%", "motion": "stretches Ti–O"}, {"frequency_cm-1": 357, "symmetry": "Ag", "relative_intensity": null, "raman_active": true, "kinetic_energy": "O 55%, Ti 18%, Cr 18%"}, {"frequency_cm-1": 365, "symmetry": "Au", "relative_intensity": 34, "raman_active": false, "kinetic_energy": "O 56%, Cr 26%", "motion": "stretches Cr–O"}, {"frequency_cm-1": 369, "symmetry": "Ag", "relative_intensity": null, "raman_active": true, "kinetic_energy": "O 52%, Ti 35%"}, {"frequency_cm-1": 378, "symmetry": "Ag", "relative_intensity": null, "raman_active": true, "kinetic_energy": "O 90%", "motion": "bends PO₄ groups"}, {"frequency_cm-1": 380, "symmetry": "Au", "relative_intensity": 16, "raman_active": false, "kinetic_energy": "O 69%, Ti 21%", "motion": "stretches Ti–O"}, {"frequency_cm-1": 380, "symmetry": "Ag", "relative_intensity": null, "raman_active": true, "kinetic_energy": "O 67%, Ti 27%", "motion": "stretches Ti–O"}, {"frequency_cm-1": 388, "symmetry": "Au", "relative_intensity": 3, "raman_active": false, "kinetic_energy": "O 91%", "motion": "bends PO₄ groups"}, {"frequency_cm-1": 402, "symmetry": "Ag", "relative_intensity": null, "raman_active": true, "kinetic_energy": "O 68%, Ti 25%", "motion": "stretches Ti–O"}, {"frequency_cm-1": 408, "symmetry": "Ag", "relative_intensity": null, "raman_active": true, "kinetic_energy": "O 88%", "motion": "bends PO₄ groups"}, {"frequency_cm-1": 411, "symmetry": "Au", "relative_intensity": 6, "raman_active": false, "kinetic_energy": "O 64%, Ti 27%", "motion": "stretches Ti–O"}, {"frequency_cm-1": 425, "symmetry": "Au", "relative_intensity": 10, "raman_active": false, "kinetic_energy": "O 81%", "motion": "bends PO₄ groups"}, {"frequency_cm-1": 438, "symmetry": "Au", "relative_intensity": 2, "raman_active": false, "kinetic_energy": "O 92%", "motion": "bends PO₄ groups"}, {"frequency_cm-1": 439, "symmetry": "Ag", "relative_intensity": null, "raman_active": true, "kinetic_energy": "O 96%", "motion": "bends PO₄ groups"}, {"frequency_cm-1": 450, "symmetry": "Ag", "relative_intensity": null, "raman_active": true, "kinetic_energy": "O 92%", "motion": "bends PO₄ groups"}, {"frequency_cm-1": 460, "symmetry": "Au", "relative_intensity": 3, "raman_active": false, "kinetic_energy": "O 89%", "motion": "bends PO₄ groups"}, {"frequency_cm-1": 483, "symmetry": "Au", "relative_intensity": 2, "raman_active": false, "kinetic_energy": "O 94%", "motion": "bends PO₄ groups"}, {"frequency_cm-1": 485, "symmetry": "Ag", "relative_intensity": null, "raman_active": true, "kinetic_energy": "O 94%", "motion": "bends PO₄ groups"}, {"frequency_cm-1": 514, "symmetry": "Ag", "relative_intensity": null, "raman_active": true, "kinetic_energy": "O 90%", "motion": "bends PO₄ groups"}, {"frequency_cm-1": 527, "symmetry": "Au", "relative_intensity": 1, "raman_active": false, "kinetic_energy": "O 84%", "motion": "bends PO₄ groups"}, {"frequency_cm-1": 550, "symmetry": "Ag", "relative_intensity": null, "raman_active": true, "kinetic_energy": "O 61%, P 34%", "motion": "bends PO₄ groups"}, {"frequency_cm-1": 550, "symmetry": "Au", "relative_intensity": 3, "raman_active": false, "kinetic_energy": "O 63%, P 28%", "motion": "bends PO₄ groups"}, {"frequency_cm-1": 559, "symmetry": "Ag", "relative_intensity": null, "raman_active": true, "kinetic_energy": "O 60%, P 30%", "motion": "bends PO₄ groups"}, {"frequency_cm-1": 561, "symmetry": "Au", "relative_intensity": 4, "raman_active": false, "kinetic_energy": "O 64%, P 28%", "motion": "bends PO₄ groups"}, {"frequency_cm-1": 576, "symmetry": "Au", "relative_intensity": 5, "raman_active": false, "kinetic_energy": "O 56%, P 33%", "motion": "bends PO₄ groups"}, {"frequency_cm-1": 577, "symmetry": "Ag", "relative_intensity": null, "raman_active": true, "kinetic_energy": "O 67%, P 26%", "motion": "bends PO₄ groups"}, {"frequency_cm-1": 579, "symmetry": "Au", "relative_intensity": 1, "raman_active": false, "kinetic_energy": "O 64%, P 28%", "motion": "bends PO₄ groups"}, {"frequency_cm-1": 592, "symmetry": "Au", "relative_intensity": 16, "raman_active": false, "kinetic_energy": "O 71%, P 26%", "motion": "bends PO₄ groups"}, {"frequency_cm-1": 593, "symmetry": "Ag", "relative_intensity": null, "raman_active": true, "kinetic_energy": "O 72%, P 26%", "motion": "bends PO₄ groups"}, {"frequency_cm-1": 601, "symmetry": "Au", "relative_intensity": 2, "raman_active": false, "kinetic_energy": "O 71%, P 25%", "motion": "bends PO₄ groups"}, {"frequency_cm-1": 604, "symmetry": "Ag", "relative_intensity": null, "raman_active": true, "kinetic_energy": "O 69%, P 25%", "motion": "bends PO₄ groups"}, {"frequency_cm-1": 609, "symmetry": "Ag", "relative_intensity": null, "raman_active": true, "kinetic_energy": "O 70%, P 23%", "motion": "bends PO₄ groups"}, {"frequency_cm-1": 613, "symmetry": "Au", "relative_intensity": 10, "raman_active": false, "kinetic_energy": "O 74%, P 21%", "motion": "bends PO₄ groups"}, {"frequency_cm-1": 616, "symmetry": "Ag", "relative_intensity": null, "raman_active": true, "kinetic_energy": "O 68%, P 23%", "motion": "bends PO₄ groups"}, {"frequency_cm-1": 627, "symmetry": "Ag", "relative_intensity": null, "raman_active": true, "kinetic_energy": "O 78%, P 20%", "motion": "bends PO₄ groups"}, {"frequency_cm-1": 643, "symmetry": "Au", "relative_intensity": 10, "raman_active": false, "kinetic_energy": "O 81%, P 16%", "motion": "bends PO₄ groups"}, {"frequency_cm-1": 648, "symmetry": "Ag", "relative_intensity": null, "raman_active": true, "kinetic_energy": "O 63%, P 31%", "motion": "bends PO₄ groups"}, {"frequency_cm-1": 655, "symmetry": "Au", "relative_intensity": 1, "raman_active": false, "kinetic_energy": "O 58%, P 33%", "motion": "bends PO₄ groups"}, {"frequency_cm-1": 920, "symmetry": "Au", "relative_intensity": 100, "raman_active": false, "kinetic_energy": "O 63%, P 36%", "motion": "stretches P–O antisymmetrically"}, {"frequency_cm-1": 932, "symmetry": "Ag", "relative_intensity": null, "raman_active": true, "kinetic_energy": "O 68%, P 32%", "motion": "stretches P–O antisymmetrically"}, {"frequency_cm-1": 935, "symmetry": "Au", "relative_intensity": 11, "raman_active": false, "kinetic_energy": "O 74%, P 26%", "motion": "stretches P–O"}, {"frequency_cm-1": 943, "symmetry": "Ag", "relative_intensity": null, "raman_active": true, "kinetic_energy": "O 78%, P 21%", "motion": "stretches P–O"}, {"frequency_cm-1": 944, "symmetry": "Au", "relative_intensity": 80, "raman_active": false, "kinetic_energy": "O 69%, P 31%", "motion": "stretches P–O antisymmetrically"}, {"frequency_cm-1": 949, "symmetry": "Ag", "relative_intensity": null, "raman_active": true, "kinetic_energy": "O 60%, P 39%", "motion": "stretches P–O antisymmetrically"}, {"frequency_cm-1": 954, "symmetry": "Au", "relative_intensity": 44, "raman_active": false, "kinetic_energy": "O 70%, P 30%", "motion": "stretches P–O antisymmetrically"}, {"frequency_cm-1": 959, "symmetry": "Ag", "relative_intensity": null, "raman_active": true, "kinetic_energy": "O 67%, P 32%", "motion": "stretches P–O antisymmetrically"}, {"frequency_cm-1": 962, "symmetry": "Au", "relative_intensity": 24, "raman_active": false, "kinetic_energy": "O 74%, P 26%", "motion": "stretches P–O"}, {"frequency_cm-1": 969, "symmetry": "Ag", "relative_intensity": null, "raman_active": true, "kinetic_energy": "O 82%, P 17%", "motion": "stretches P–O"}, {"frequency_cm-1": 987, "symmetry": "Ag", "relative_intensity": null, "raman_active": true, "kinetic_energy": "O 71%, P 29%", "motion": "stretches P–O antisymmetrically"}, {"frequency_cm-1": 990, "symmetry": "Au", "relative_intensity": 10, "raman_active": false, "kinetic_energy": "O 80%, P 20%", "motion": "stretches P–O"}, {"frequency_cm-1": 1004, "symmetry": "Ag", "relative_intensity": null, "raman_active": true, "kinetic_energy": "O 63%, P 37%", "motion": "stretches P–O antisymmetrically"}, {"frequency_cm-1": 1007, "symmetry": "Au", "relative_intensity": 36, "raman_active": false, "kinetic_energy": "O 63%, P 36%", "motion": "stretches P–O antisymmetrically"}, {"frequency_cm-1": 1050, "symmetry": "Au", "relative_intensity": 32, "raman_active": false, "kinetic_energy": "O 76%, P 23%", "motion": "stretches P–O"}, {"frequency_cm-1": 1057, "symmetry": "Ag", "relative_intensity": null, "raman_active": true, "kinetic_energy": "O 85%", "motion": "stretches P–O"}, {"frequency_cm-1": 1066, "symmetry": "Au", "relative_intensity": 30, "raman_active": false, "kinetic_energy": "O 82%, P 17%", "motion": "stretches P–O"}, {"frequency_cm-1": 1071, "symmetry": "Ag", "relative_intensity": null, "raman_active": true, "kinetic_energy": "O 77%, P 22%", "motion": "stretches P–O"}, {"frequency_cm-1": 1097, "symmetry": "Ag", "relative_intensity": null, "raman_active": true, "kinetic_energy": "O 64%, P 36%", "motion": "stretches P–O antisymmetrically"}, {"frequency_cm-1": 1100, "symmetry": "Au", "relative_intensity": 13, "raman_active": false, "kinetic_energy": "O 63%, P 37%", "motion": "stretches P–O antisymmetrically"}, {"frequency_cm-1": 1150, "symmetry": "Au", "relative_intensity": 77, "raman_active": false, "kinetic_energy": "O 64%, P 36%", "motion": "stretches P–O antisymmetrically"}, {"frequency_cm-1": 1180, "symmetry": "Ag", "relative_intensity": null, "raman_active": true, "kinetic_energy": "O 63%, P 37%", "motion": "stretches P–O antisymmetrically"}, {"frequency_cm-1": 1189, "symmetry": "Au", "relative_intensity": 24, "raman_active": false, "kinetic_energy": "O 63%, P 36%", "motion": "stretches P–O antisymmetrically"}, {"frequency_cm-1": 1195, "symmetry": "Ag", "relative_intensity": null, "raman_active": true, "kinetic_energy": "O 63%, P 36%", "motion": "stretches P–O antisymmetrically"}]}, "ground_state": {"method": "r²SCAN+U", "program": "dft", "energy_above_hull_meV_per_atom": 21, "magnetic_order": "antiferromagnetic"}, "notes_on_the_results": {"notes": ["The second strongest line, at 944 cm⁻¹, is 80% as strong as the strongest, so a small error could make them change places.", "The Born charges, as means over directions and each element's atoms, are 2.31 for Cr, 3.86 for Ti, 4.12 for P and −1.96 for O. A line's dipole needn't follow from the mean Born charges, since their principal values run from 1.72 to 3.03 for Cr, from 3.21 to 4.84 for Ti and from −4.37 to −0.98 for O."]}, "run_times": {"this_property": ["r²SCAN+U finite-difference Γ-point phonons with their ground state (74 atoms, 18 k-points, spin-polarised): 3.1 h on 16 vCPUs (Intel Xeon).", "r²SCAN+U single point with Berry-phase polarisation, 112 runs (74 atoms, 36 k-points, spin-polarised): 78 s to 7.9 min each on 16 vCPUs, summing to 8.4 h.", "HSE06 single point (74 atoms, 8 k-points, spin-polarised): 98 min on 16 vCPUs (Intel Xeon).", "HSE06 DFPT permittivity and Born charges with their ground state (74 atoms, 8 k-points, further k-points of its own for the field's response, spin-polarised): 70 min on 32 vCPUs (Intel Xeon).", "Together these used 248 vCPU-hours."]}}